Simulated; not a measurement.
{"formula": "TiO2", "space_group": "Pbcn", "property": "point defect", "of": {"defect": "Ta on Ti's site"}, "method": {"name": "r²SCAN supercell at one k-point, searched from several starting structures in PBEsol, relaxed in VASP, given its energies by single points in our DFT code, corrected for its size, and set against HSE06's band edges", "program": "VASP 6.6.1 for the supercells' structures, with our DFT code for their energies, our DFT code for the band edges and the permittivity, and pydefect 0.10.1 for the correction", "known_error": "Twenty donors' levels were 0.15 eV from measured ones on average, but the seven deeper than 0.1 eV were 0.4 off and the worst 1.4; formation energies were 0.5 eV off for Schottky and Frenkel pairs, nearly all in halides, and a like calculation of neutral oxygen vacancies was 0.8 eV off. All those tests but the oxygen vacancies' had VASP's energies for the supercells, and not our DFT code's. The cells weren't relaxed again in our DFT code, which would usually change the energies only slightly."}, "notes": ["Charges from +1 to −1 were calculated, in a supercell of 96 atoms whose images lie 10.6 Å apart. There, at one mean-value k-point, away from Γ, VASP relaxed ten defect structures with PBEsol, and then, with r²SCAN, the best at each charge that the defect held. A relaxation stops, often at its first step in the second functional, once it is predicted to gain under 4 meV more in the first or 8 meV in the second, and that gain is counted. One that runs out of steps may have up to 50 meV left. The size correction (after Kumagai and Oba) uses a static permittivity of 31 to 88 by axis.", "Only the nearest neighbours are listed, so longer bonds may be left out. In such a compound of Ti, HSE06's gap may be too wide as well as too narrow, and the levels' depths err with it. The edges' error also passes into the formation energies of charged states, and of those with a shallow or localised carrier.", "Spin–orbit coupling is left out, though it is strong in the 5d shell of Ta, so any level or spin that involves that shell is less sure.", "The remaining notes are on the crystal's structure and ground state.", "A real form can lie above another if it is made at high pressure or temperature. DFT can also misrank two forms, as r²SCAN puts rutile above anatase, and hcp Co above bcc.", "In a wide-gap oxide of Ti, V, Nb, Ta, Mo or W, the gap in r²SCAN is typically 0 to 15% below the measured edge of absorption, by our tests."], "caution": "Some of these results are doubtful; see the notes after them.", "structure": {"cell": {"a": 4.545, "b": 5.513, "c": 4.894}, "sites": [["Ti", "4c", 0, 0.1757, 0.25], ["O", "8d", 0.2289, 0.1182, 0.5808]], "relaxed_in": "r²SCAN", "starting_structure": "a measured one from the Crystallography Open Database"}, "values": {"host_band_gap_eV": 4.19, "stable_charges": [1], "further_charges_may_be_stable": true, "transition_levels": [], "formation_energy_with_fermi_level_at_valence_band_top_eV": {"+1": -3.38}, "formation_energy_with_fermi_level_in_mid_gap_eV": -1.29, "growth_for_these_energies": {"favours_the_defect": "most", "chemical_potentials_from_elements_at_0_K_eV": {"Ta": -1.53, "Ti": -2.21}, "in_equilibrium_with": ["solid Ti₁₅TaO₃₂ (structure by analogy)"]}}, "ground_state": {"method": "r²SCAN", "program": "our DFT code", "energy_above_hull_meV_per_atom": 8, "magnetic_order": "none"}, "notes_on_the_results": {"notes": ["Aligned by the mean electrostatic potential, HSE06's valence-band top lies 0.61 eV below r²SCAN's, and its conduction-band bottom 0.56 eV above r²SCAN's, whose gap is 3.02 eV with the supercell's settings. Unless it is said below, a deep level stays put while those edges move, so its depth changes by that edge's shift.", "The formation energies and levels are from single points in our DFT code with r²SCAN, at the same k-point, on the structures that VASP relaxed: the perfect cell's and the defect's at a charge of +1, and also as the trapped electron distorts it. The elements' energies are our DFT code's too, as the chemical potentials are. The structures, the spins, the orbitals that decide which states count and the relaxation that follows a capture are VASP's. So are r²SCAN's own gap and band edges above, and the energy by which the perfect crystal traps a carrier, which therefore compares only roughly with the energies here.", "It isn't known whether the defect can turn negative.", "At a charge of +1, it has 6 O at 1.92 to 2.07 Å, where Ti had 6 O at 1.87 to 2.10 Å. At a charge of 0 the defect has the localised electron. It is shared by two Ti, which close from 3.07 to 2.92 Å and hold 49% and 22% of its orbital.", "Lower forms of this crystal don't count as competing phases. So where a listed phase is only such a form with defects in it, as judged by its atoms' distances to their neighbours, its energy is raised by this crystal's height above that form. That raises solid Ti₁₅TaO₃₂ by 8 meV per atom, and it then stands for this crystal with as many defects.", "The following capture's numbers are only for information, and aren't settled, since the energy of one of its two charges isn't. At a charge of 0 the defect can capture a hole from the valence-band top, which frees 3.86 eV. The atoms then move, by 1.3 amu^½ Å in mass-weighted distance, and give 0.56 eV to phonons, so the emission peaks at 3.29 eV. Of that relaxation, 0.22 eV is the correction for the cell's size, mostly for the ions' polarisation beyond it. The motion and its forces are only those within the cell. By the forces that set off that motion, the phonons' mean energy is 84 meV, and so the Huang–Rhys factor is 6.7. That makes the band 0.51 eV wide at half its height in the cold, and 0.53 eV at 300 K. The two states' parabolas cross 4.8 eV up, which is the classical barrier to capture without light. Any error in HSE06's gap passes into these energies.", "Where Ta has a partly filled d or f shell, its levels are less sure, since r²SCAN misplaces such a shell. At a charge of −1 the extra electrons spread widely from each of the search's usual starting structures that settled in PBEsol, whose conduction band lies too low. So four distorted starting structures were relaxed again at a k-point where that band lies 0.11 eV higher. None gave a settled structure with those electrons localised in the gap. A DX centre isn't ruled out.", "An electron traps itself beside it by 0.34 eV, and in the perfect crystal by 0.24 eV, both by VASP, so the defect hardly binds it, and the energy and levels at a charge of 0 aren't counted.", "These numbers aren't settled, and are only for information. With the Fermi level at the valence-band top, the formation energy came out at 0.48 eV at a charge of 0. A localised carrier's energy is from an orbital of the distorted cell without it, and moves with its band edge from r²SCAN to HSE06. Counted from the valence-band top, the runs put the level (+1/0) at 3.86 eV.", "O₂ is taken as no richer than at 1000 K and 1 bar, and all else is at 0 K. With the Fermi level less than 3.38 eV above the valence-band top its energy is below zero, so it would form until it had pushed the Fermi level back.", "The remaining notes are on the crystal's structure and ground state.", "The crystal lies 8 meV per atom above another structure of this formula, a measured one (COD 7206075) in space group I4_1/amd."]}, "run_times": {"this_property": ["Our DFT code, r²SCAN single point, 4 runs: from 7 s (12 atoms, 72 k-points) to 60 s (96 atoms, 1 k-point) on 4 vCPUs, summing to 2.4 min.", "Our DFT code, HSE06 single point with band energies (12 atoms, 54 k-points, bands at 4 k-points): 35 s on 16 vCPUs (AMD EPYC).", "Our DFT code, r²SCAN single point with band energies, 2 runs (12 atoms, 192 k-points): 8 s (bands at 4 k-points) and 10 s (bands at 18 k-points) on 4 vCPUs.", "Our DFT code, r²SCAN DFPT Γ-point phonons, permittivity and Born charges with their ground state (12 atoms, 72 k-points, further k-points of its own for the field's response): 19 s on 16 vCPUs (AMD EPYC).", "pydefect, finite-size charge corrections, 18 runs: 2 to 4 s each on 4 vCPUs (AMD EPYC), summing to 46 s.", "Its runs, timed or not, include those on the perfect crystal, and any on an element, but not those behind its hull of competing phases."]}}